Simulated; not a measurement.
{"property": "how strain changes a hop's barrier", "host": "wurtzite ZnO", "formula": "ZnO", "defect": "Mg on a site of Zn paired with a vacancy of Zn", "symbol": "Mg_Zn–v_Zn", "method": "Plane-wave PAW DFT, in a supercell of 140 sites with one k-point away from Γ, Gaussian smearing of 0.01 eV and no symmetry, at 0 K and without vibrations, dispersion or spin–orbit coupling. The starts are the lowest form and the highest saddle of the lowest path for long-range travel that a search with elastic bands had found in r²SCAN, without strain and with an older build. That path keeps the vacancy within 4.6 Å of the guest. r²SCAN relaxed the atoms to 0.005 eV/Å without strain, and to 0.01 at each strain of the series. The saddle, to twice those forces, came from a minimum-mode search that tested its curvature and order once but not its ends, and was mostly followed by relaxations across that mode and our own Newton steps along it. HSE06 and PBEsol each moved the atoms again, without strain. Each method has its own lattice and elastic constants, and its cutoff's middle is 570 eV in r²SCAN, 510 eV in HSE06 and 510 eV in PBEsol. Each relaxed cell was searched for lower electronic states. A strained one starts from the unstrained structure and magnetic order, so another form may come lower under strain. Dipoles come from the stress less the perfect supercell's, averaged over the defect's own symmetry. Charged formation energies have Kumagai and Oba's correction, with r²SCAN's static permittivity and its slope in the strain. Their dipoles take the band edge's own slope, in place of the program's estimated offset. A barrier is a plain difference of energies.", "known_error": "This kind missed its check against measurements. The main methods missed five measured migration volumes, all small, by 93% of their mean size on average. Only one was in a host with a gap, germanium, where r²SCAN has the right sign but over twice the size. No saddle's anisotropy was checked. A migration volume can depend on the supercell's size, mostly in oxides and Ge. In r²SCAN a larger supercell changed 13 of 77 migration volumes by over 10% and 0.5 Å³, with a median of 19% among those. Ten of them were among the 32 in oxides, and two among the five in Ge.", "definitions": "Strain and stress are positive in tension. The conventional cell's a lies along x and its b in the plane of x and y, and tensors are listed as xx, yy, zz, yz, xz and xy. The elastic dipole is minus the formation energy's slope in the strain, with the atoms' chemical potentials fixed. The relaxation volume is that energy's slope in the pressure, where 1 Å³ is 6.24 meV/GPa. It's the crystal's change of volume at a fixed number of sites. An atom's listed neighbours are only its nearest, and may leave out bonds that are over about a tenth longer. So these volumes and the series leave out the new site that a vacancy's atom may take elsewhere, which its formation volume and enthalpy would include. A charged defect's values depend on where its electrons go, and have the Fermi level tied to the valence band's top unless they name the conduction band. Where a strain splits either edge, dipoles and slopes take its mean. The barrier is the saddle's energy over the lowest form's, which needn't lie beside it, and leaves out the defect's formation. The migration dipole is the saddle's less the mean over the lowest form's orientations, and a positive migration volume means that pressure raises the barrier. Under biaxial strain the crystal is a film on the named plane with a free face, and under uniaxial stress a bar along the named direction with free sides, both by linear elasticity. Slopes are for the printed orientation under each equivalent plane or direction. The series takes at each sign the one that lowers the energy most, as if the defect could turn, and does so for the form and the saddle separately, so it gives the easiest copy of this hop, which needn't be enough for long-range travel. The barrier's slopes hold only while a strain splits the lowest form's orientations by less than kT.", "notes": ["Another saddle on the path lay within 0.15 eV of this one, and could become the highest under strain.", "Another form lay within 0.15 eV of the lowest, and could fall below it under strain.", "This charge needn't be the stable one at a given Fermi level.", "Without strain, one such path runs only within one plane, or any equivalent one, and the search found none as low that spreads further."], "host_crystal": {"space_group": "P6_3mc", "a_b_c_Å": {"r²SCAN": [3.236, 3.236, 5.211], "HSE06": [3.249, 3.249, 5.221], "PBEsol": [3.23, 3.23, 5.213]}, "volume_per_atom_Å3": {"r²SCAN": 11.81, "HSE06": 11.94, "PBEsol": 11.77}, "bulk_modulus_GPa": {"r²SCAN": 150, "HSE06": 145, "PBEsol": 145}, "elastic_constants_in_r²SCAN_GPa": {"C11": 210, "C12": 130, "C13": 113, "C33": 222, "C44": 38, "C66": 40}, "band_gap_eV": {"r²SCAN": 1.26, "HSE06": 2.52, "PBEsol": 0.72}, "gap_under_pressure_meV_per_GPa": {"r²SCAN": 10.3, "HSE06": 16.1, "PBEsol": 9.9}}, "lowest_form": {"charge": -2, "net_spin_μB": 0, "structure_in_r²SCAN": {"point_group_within_0.1_Å": "m", "in_words": "One Mg has 4 O at 1.89 to 2.01 Å, and lies on a site of Zn, which in the perfect crystal has 4 neighbours at a mean 1.97 Å. A site of Zn, which in the perfect crystal has 4 neighbours at a mean 1.97 Å, is empty, with 3 O at 2.17 to 2.18 Å and 1 O at 2.36 Å from its middle. The host's other largest moves are O by 0.38 Å.", "nearest_atoms_Å": ["Mg -0.81 0.47 1.28", "O 0.81 -0.47 1.08", "O -2.45 -0.47 0.71", "O -0.82 2.36 0.72", "O -0.86 0.49 3.29", "O 2.60 0.57 -1.95", "O -0.97 0.57 -1.93", "O 0.81 -2.54 -1.97"]}, "Bader_charges_and_volumes_in_r²SCAN": "Mg +1.74 e and 5.1 Å³; the perfect host's O -1.29 e and 13.1 Å³; the perfect host's Zn +1.29 e and 10.5 Å³", "elastic_dipole_eV": {"r²SCAN": [0.5, 0.5, -0.8, 0.0, 0.0, 0.0], "HSE06": [2.1, 2.1, 1.3, 0.0, 0.0, 0.0], "PBEsol": [0.6, 0.6, -0.5, 0.0, 0.1, 0.0]}, "relaxation_volume_Å3": {"r²SCAN": 0.1, "HSE06": 2.0, "PBEsol": 0.3}, "relaxation_volume_with_the_Fermi_level_at_the_conduction_band_Å3": {"r²SCAN": -3.2, "HSE06": -3.2, "PBEsol": -2.9}}, "saddle": {"charge": -2, "net_spin_μB": 0, "structure_in_r²SCAN": {"point_group_within_0.1_Å": "1", "in_words": "One Mg has 4 O at 1.92 to 1.99 Å, and lies on a site of Zn, which in the perfect crystal has 4 neighbours at a mean 1.97 Å. One Zn lies between the sites, with 2 O at 1.79 to 1.85 Å. A site of Zn, which in the perfect crystal has 4 neighbours at a mean 1.97 Å, is empty, with 3 O at 2.03 to 2.06 Å and 1 O at 2.37 Å from its middle. A site of Zn, which in the perfect crystal has 4 neighbours at a mean 1.97 Å, is empty, with 2 O at 1.97 Å and 2 O at 2.15 to 2.29 Å from its middle. The host's other largest moves are O by 0.39 Å and O by 0.34 Å.", "nearest_atoms_Å": ["Mg -2.39 -0.68 1.07", "Zn 0.80 0.18 -0.62", "O 0.79 1.32 0.76", "O 0.80 -0.89 -2.13", "O -0.89 -1.60 0.33", "O -2.46 1.19 0.47", "O -2.45 -0.69 3.04", "O 2.45 2.09 -2.10", "O -0.86 2.09 -2.11", "O -4.04 -1.60 0.47", "O 2.46 -1.60 0.32", "O 0.80 -0.69 3.45"]}, "Bader_charges_and_volumes_in_r²SCAN": "Mg +1.74 e and 5.0 Å³; Zn +1.27 e and 12.2 Å³", "elastic_dipole_eV": {"r²SCAN": [0.8, -0.8, -2.4, 3.6, 0.0, 0.0], "HSE06": [3.4, 1.8, 0.3, 3.7, 0.0, 0.0], "PBEsol": [0.8, -0.7, -1.9, 3.3, 0.0, -0.1]}, "relaxation_volume_Å3": {"r²SCAN": -0.9, "HSE06": 2.0, "PBEsol": -0.6}, "relaxation_volume_with_the_Fermi_level_at_the_conduction_band_Å3": {"r²SCAN": -4.2, "HSE06": -3.2, "PBEsol": -3.8}}, "hop": {"largest_moves_between_its_ends": "Zn by (0.0, -1.8, 2.5) Å", "barrier_eV": {"r²SCAN": 1.01, "HSE06": 1.07, "PBEsol": 0.98}, "migration_dipole_eV": {"r²SCAN": [0.4, -1.2, -1.6, 3.6, 0.0, 0.0], "HSE06": [1.4, -0.3, -1.0, 3.7, 0.0, 0.0], "PBEsol": [0.3, -1.2, -1.4, 3.3, 0.0, -0.1]}, "migration_volume_Å3": {"r²SCAN": -0.9, "HSE06": 0.0, "PBEsol": -0.9}, "slopes_of_the_barrier": {"meV_per_%_of_biaxial_strain": {"(0 0 1)": {"r²SCAN": -8, "HSE06": -20, "PBEsol": -4}}, "meV_per_%_of_strain_under_uniaxial_stress": {"[1 0 0]": {"r²SCAN": -14, "HSE06": -18, "PBEsol": -12}, "[1 1 0], [0 1 0]": {"r²SCAN": 4, "HSE06": 0, "PBEsol": 4}}}, "classical_rates_with_an_assumed_prefactor_of_1e13_per_s": {"at_400_°C": {"log10_of_hops_per_s": {"r²SCAN": 5.4, "HSE06": 5.0, "PBEsol": 5.7}, "factor_at_1_GPa_of_pressure": {"r²SCAN": 1.1, "HSE06": 1.0, "PBEsol": 1.1}, "range_of_the_methods_in_decades": 0.7}}}, "agreement_of_the_methods": "Each of the defect's volumes and slopes has 3 methods. Of the 7 that aren't close to zero, they differ on the sign of 2 (the volume of the saddle and the migration volume), and their range is a median 78% of the largest size.", "series_in_r²SCAN": {"hydrostatic_pressure": {"volume_change_%": [-1.5, 0.0, 1.5], "pressure_GPa": [2.33, 0.0, -2.17], "lowest_form": {"mean_distance_from_Mg_to_its_4_nearest_O_Å": [1.95, 1.959, 1.969], "mean_distance_from_an_empty_site_of_Zn_to_its_neighbours_Å": [2.169, 2.219, 2.264]}, "saddle": {"mean_distance_from_Mg_to_its_4_nearest_O_Å": [1.949, 1.958, 1.968], "mean_distance_from_an_empty_site_of_Zn_to_its_neighbours_less_any_that_has_left_its_site_Å": [2.08, 2.112, 2.144]}, "barrier_eV": [0.994, 1.012, 1.019]}, "biaxial_strain_on_(0 0 1)": {"strain_%": [-2.0, -1.0, 0.0, 1.0, 2.0], "stress_GPa": [-4.6, -2.27, 0.0, 2.19, 4.27], "volume_change_per_unit_strain": 0.98, "lowest_form": {"mean_distance_from_Mg_to_its_4_nearest_O_Å": [1.943, 1.95, 1.959, 1.97, 1.983], "mean_distance_from_an_empty_site_of_Zn_to_its_neighbours_Å": [2.147, 2.182, 2.219, 2.255, 2.286]}, "saddle": {"mean_distance_from_Mg_to_its_4_nearest_O_Å": [1.949, 1.953, 1.958, 1.964, 1.97], "mean_distance_from_an_empty_site_of_Zn_to_its_neighbours_less_any_that_has_left_its_site_Å": [2.059, 2.083, 2.112, 2.143, 2.171]}, "barrier_eV": [1.011, 1.016, 1.012, 0.999, 0.976]}, "uniaxial_stress_along_[1 0 0]_unless_another_is_named": {"strain_%": [-1.0, 0.0, 1.0], "stress_GPa": [-1.21, 0.0, 1.18], "volume_change_per_unit_strain": 0.26, "lowest_form": {"direction": ["[1 0 0]", null, "[1 1 0]"], "mean_distance_from_Mg_to_its_4_nearest_O_Å": [1.957, 1.959, 1.962], "mean_distance_from_an_empty_site_of_Zn_to_its_neighbours_Å": [2.208, 2.219, 2.229]}, "saddle": {"direction": ["[1 1 0]", null, "[1 0 0]"], "mean_distance_from_Mg_to_its_4_nearest_O_Å": [1.957, 1.958, 1.959], "mean_distance_from_an_empty_site_of_Zn_to_its_neighbours_less_any_that_has_left_its_site_Å": [2.104, 2.112, 2.12]}, "barrier_eV": [1.008, 1.012, 0.998]}}, "run_times": ["r²SCAN relaxation and search for lower states of the perfect supercell, in the DFT code (140 atoms): 112 s on 8 vCPUs (AMD EPYC).", "r²SCAN relaxation and search for lower states, in the DFT code (139 atoms): 214 s on 8 vCPUs (Intel Xeon).", "r²SCAN relaxations and searches for lower states under strain of the perfect supercell, in the DFT code, 4 runs (140 atoms): 156 to 310 s each on 8 vCPUs (AMD EPYC).", "r²SCAN relaxations and searches for lower states under strain, in the DFT code (139 atoms): 981 s on 8 vCPUs (AMD EPYC).", "r²SCAN saddle search and search for lower states, in the DFT code (139 atoms): 906 s on 8 vCPUs (Intel Xeon).", "r²SCAN saddle searches and searches for lower states under strain, in the DFT code (139 atoms): 996 s on 8 vCPUs (AMD EPYC).", "HSE06 relaxation and search for lower states of the perfect supercell, in the DFT code (140 atoms): 24 s on one H200.", "HSE06 relaxation and search for lower states, in the DFT code (139 atoms): 24 s on one H200.", "HSE06 saddle search and search for lower states, in the DFT code (139 atoms): 26 s on one H200.", "PBEsol relaxation and search for lower states of the perfect supercell, in the DFT code (140 atoms): 54 s on 8 vCPUs (AMD EPYC).", "PBEsol relaxation and search for lower states, in the DFT code (139 atoms): 94 s on 8 vCPUs (Intel Xeon).", "PBEsol saddle search and search for lower states, in the DFT code (139 atoms): 96 s on 8 vCPUs (AMD EPYC)."]}